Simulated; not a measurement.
{"formula": "Ti3FeC", "space_group": "Cmcm", "property": "orbital make-up of the electronic states", "method": {"name": "r²SCAN, with Löwdin's projections of the states", "program": "our DFT code", "known_error": "In our tests on 61 crystals, our DFT code and VASP agreed within 0.05 eV on a centre and 1 point on a share nine times in ten, but another choice of orbitals often changes a share by 10 to 60% of itself, and typically moves a centre by 0.1 eV, or by 0.3 for an early metal's d and 0.7 for a metal's p."}, "notes": ["Our DFT code projects the states on free atoms' orbitals, made orthogonal by Löwdin's method, and our own script averages over energy, so counts and shares are approximate.", "A shell's centre is the mean energy of the middle 80% of its filled states, over all its element's atoms, and its marks are the means around their 10% and 90% points. Its count includes its share of the bonds, so a formally empty shell has one too.", "Energies are from the Fermi level, and states are counted down to −12 eV, or −17 for Ti 3d and C 2p. A shell may have gaps between its marks, so its centre is a mean and needn't be a level. Weight in a distant band can pull a mark far out, and the centre too.", "Densities of states are of both spins, and are converged to about 5%, except beside narrow peaks and in dips. Those at the Fermi level are averaged over about 0.1 eV, so beside a steep edge they take in its tail.", "The rest of the states lies in shells that aren't named, such as most elements' outer s, or in no orbital, as between the atoms. Most metals' empty p shells aren't projected on, so their neighbours' counts and shares take in part of that weight.", "The remaining notes are on the crystal's structure and ground state.", "r²SCAN puts the magnetic metals Cr, Fe and Co too low in energy beside many of their compounds, so one that has been made can seem unstable, most of all where that element is among its competing phases.", "A non-collinear magnetic order, of which none was calculated, may be lower.", "r²SCAN can give a metal moments that are too large, or that the real one lacks, and can choose the wrong order."], "caution": "The crystal's structure or ground state is in some doubt; see the notes after the results.", "structure": {"cell": {"a": 3.039, "b": 10.86, "c": 8.146}, "sites": [["Ti", "4c", 0, 0.0518, 0.25], ["Ti", "8f", 0, 0.3697, 0.0476], ["Fe", "4c", 0, 0.7415, 0.25], ["C", "4a", 0, 0, 0]], "relaxed_in": "r²SCAN", "starting_structure": "a guess, made by putting other elements into a known structure and scaling its cell"}, "values": {"filled_shells": {"Ti 3d": {"electrons_per_atom": 2.9, "centre_eV": -1.88, "lower_mark_eV": -4.8, "upper_mark_eV": -0.4}, "Fe 3d": {"electrons_per_atom": 6.8, "centre_eV": -2.19, "lower_mark_eV": -3.2, "upper_mark_eV": -0.7}, "C 2p": {"electrons_per_atom": 3.4, "centre_eV": -3.43, "lower_mark_eV": -4.8, "upper_mark_eV": -1.8}}, "states_at_the_fermi_level_per_eV_per_atom": 0.62, "mean_states_per_eV_per_atom_in_ranges_from_the_fermi_level": {"−1.5 to 0 eV": 1.01, "−0.3 to 0 eV": 0.64, "0 to 0.3 eV": 0.97, "0 to 1.5 eV": 0.84}, "shares_at_the_fermi_level_percent": {"Ti 3d": 68, "Fe 3d": 18, "C 2p": 2, "the rest": 12}, "states_at_the_fermi_level_per_eV_per_atom_of_its_element": {"Ti 3d": 0.7, "Fe 3d": 0.56, "C 2p": 0.061}}, "ground_state": {"method": "r²SCAN", "program": "our DFT code", "energy_above_hull_meV_per_atom": 142, "magnetic_order": "antiferromagnetic"}, "notes_on_the_results": {"notes": ["Within 1.5 eV of the Fermi level the density of states, per eV and atom and averaged over about 0.1 eV, is highest (1.46) at −0.95 eV. It stays above half of that from −1.68 to −0.33 eV, which reaches beyond those 1.5 eV. Within 1.5 eV of the Fermi level it is lowest (0.38) at +0.50 eV.", "The remaining notes are on the crystal's structure and ground state.", "In its magnetic order, a distortion strains the crystal by up to 0.5% and shifts atoms by up to 0.03 Å, which is averaged out in the structure that is given."]}, "run_times": {"this_property": ["Our DFT code, r²SCAN single point with density of states (20 atoms, 210 k-points, 1,056-point k-mesh for the density of states, spin-polarised): 4.1 min on 16 vCPUs (AMD EPYC)."]}}